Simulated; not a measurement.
{"formula": "Rb2RhO4", "space_group": "C2/m", "property": "refractive index and optical absorption", "method": {"name": "r²SCAN by independent particles, moved to HSE06's gap, without excitons, local fields, phonons or spin–orbit coupling", "program": "dft", "known_error": "We have no test on magnets, and in our tests on 54 other crystals with direct gaps over 1.2 eV, it missed the refractive index measured below the gap by 3% on average."}, "notes": ["The onsets share the error of HSE06's gap. In our one test on a magnet of a 4d or 5d metal HSE06's gap was about 2 eV wider than the measured one, and in 44 magnetic insulators of 3d metals it missed by 0.7 eV on average.", "The remaining notes are on the crystal's structure and ground state.", "r²SCAN can choose the wrong magnetic order, or give one to a crystal that really has none."], "caution": "Some of these results are doubtful; see the notes after them.", "values": {"refractive_index_at_long_wavelengths": 1.95, "electronic_permittivity": 3.8, "refractive_index_at_589_nm": 2.14, "refractive_index_at_589_nm_by_polarisation": {"at 10° from c": 2.04, "at 13° from b": 2.17, "at 35° from a": 2.19}, "birefringence_at_long_wavelengths": 0.067, "birefringence_at_589_nm": 0.15, "abbe_number": null, "onset_of_direct_absorption_at_1_per_μm_eV": 1.67, "onset_above_band_gap_eV": 0.05, "onset_of_direct_absorption_at_10_per_μm_eV": 2.33, "direct_absorption_at_589_nm_per_μm": 0.16, "efficiency_of_an_ideal_solar_cell_0.5_μm_thick_by_direct_absorption_percent": 19.9}, "structure": {"cell": {"a": 13.025, "b": 6.136, "c": 7.852, "beta": 116.82}, "sites": [["Rb", "4i", 0.0197, 0, 0.2423], ["Rb", "4i", 0.3456, 0, 0.2453], ["Rh", "4i", 0.3217, 0, 0.774], ["O", "4i", 0.1682, 0, 0.6468], ["O", "4i", 0.4065, 0, 0.6487], ["O", "8j", 0.1432, 0.258, 0.0829]], "relaxed_in": "r²SCAN", "starting_structure": "a calculated one from the Alexandria database"}, "ground_state": {"method": "r²SCAN", "program": "dft", "energy_above_hull_meV_per_atom": 94, "magnetic_order": "antiferromagnetic"}, "notes_on_the_results": {"notes": ["Every transition is moved up by 1.34 eV, which makes the least direct gap 1.64 eV, as in HSE06. That is also its band gap, to within 0.02 eV.", "The transition across r²SCAN's least direct gap is forbidden or nearly so: its Kane energy 2|p|²/m is under 0.01 eV. No transition at that point up to 3.0 eV higher has a mean Kane energy of 1 eV.", "The polarisations' onsets lie close together: their spread, from where one reaches 1 per μm to where all do, is 0.04 eV.", "Up to 9 eV, the mean ε₂, smoothed by 0.1 eV, has 6 peaks, of which the lowest in energy and the most prominent are 1.2 at 2.4 eV, 2.8 at 3.9 eV, 3.7 at 5.8 eV and 5.4 at 7.0 eV.", "Light of 589 nm lies above the direct gap, so the index there is the real part of a complex one, which we haven't tested and which can change fast with the wavelength. The mean index rises by 0.2194 from 656 to 486 nm, for an Abbe number of 5.2, which doesn't count, since the crystal absorbs at or near those wavelengths.", "Sunlight (AM1.5G) offers 24.7 mA/cm² above the band gap of 1.62 eV, of which a film 500 nm thick on a mirror, with no reflection at its front, absorbs 16.5. With only the radiative loss of a perfect absorber with that gap, a film's efficiency would be 19.9%. That is as uncertain as the absorption near the edge.", "The shift exceeds the gap that it corrects, so the strength of the absorption near the edge is uncertain. Where that absorption is strong, the index is uncertain too, even at long wavelengths. In a magnet one shift for all transitions is crude, and those within an ion's own shell, which colour many such crystals, are missing.", "HSE06 can hold up moments and open a false gap in a compound of a 4d or 5d metal that is really a metal, as many ruthenates and molybdates are.", "The remaining notes are on the crystal's structure and ground state.", "Without a U, the gap in r²SCAN of a compound with moments on an open d shell can be several times too narrow.", "The ground state leaves out spin–orbit coupling, which is strong on Rh, and can change or remove the moments, and with them the order and any gap."]}, "run_times": {"this_property": ["HSE06 single point with band energies (28 atoms, 18 k-points, bands at 6 k-points, spin-polarised): 77 s on 32 vCPUs (Intel Xeon).", "r²SCAN single point with independent-particle optics (28 atoms, 90 k-points, 246 bands, k·p interpolation between the k-points, spin-polarised): 3.7 min on 16 vCPUs (Intel Xeon).", "r²SCAN single point with independent-particle optics (28 atoms, 90 k-points, 1 k-point for the optics, 54 empty bands, spin-polarised): 64 s on 16 vCPUs (AMD EPYC).", "Together these used 2.0 vCPU-hours."]}}